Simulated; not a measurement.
{"formula": "Co2RhSe4", "space_group": "P-1", "property": "band gap", "method": {"name": "HSE06, without phonons or spin–orbit coupling", "program": "dft", "known_error": "In our tests HSE06 left no gap in two magnets that are measured to have one of about 1 eV or more."}, "notes": ["The calculation keeps the crystal's symmetry, so it could miss a gap that needs orbitals or charges to order, or atoms to pair.", "The remaining notes are on the crystal's structure and ground state.", "Without a U, r²SCAN can turn an insulating sulfide or selenide with moments into a metal, as r²SCAN did GaV₄S₈ in our tests, though most such metals had no gap in HSE06 either.", "r²SCAN can give a metal moments that are too large, or that the real one lacks, and can choose the wrong order."], "structure": {"cell": {"a": 3.82, "b": 5.992, "c": 6.03, "alpha": 66.06, "beta": 76.98, "gamma": 86.21}, "sites": [["Co", "2i", 0.3768, 0.3242, 0.4401], ["Rh", "1a", 0, 0, 0], ["Se", "2i", 0.0754, 0.4503, 0.7645], ["Se", "2i", 0.4044, 0.0279, 0.2637]], "relaxed_in": "r²SCAN", "starting_structure": "a calculated one from the Alexandria database"}, "values": {"band_gap_eV": 0.0}, "ground_state": {"method": "r²SCAN", "program": "dft", "energy_above_hull_meV_per_atom": 42, "band_gap_eV": 0.0, "magnetic_order": "antiferromagnetic"}, "run_times": {"this_property": ["HSE06 single point with band energies, 2 runs (14 atoms, 80 k-points, bands at 8 k-points, spin-polarised): 62 to 65 s each on 32 vCPUs (AMD EPYC).", "PBEsol+U single point, 2 runs (14 atoms, 16 k-points, spin-polarised): 11 to 12 s each on 4 vCPUs (AMD EPYC).", "PBEsol+U search for the lowest filling of the orbitals (14 atoms, 16 k-points, spin-polarised, light settings): 1.9 min on 4 vCPUs (AMD EPYC).", "Together these used 77 vCPU-minutes."]}}